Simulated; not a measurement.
{"formula": "LaYCu2O2S2", "space_group": "P4mm", "property": "large polarons", "method": {"name": "r²SCAN, by Fröhlich's model and Feynman's solution of it, from the band masses, the Born charges and the vibrations at Γ", "program": "dft", "known_error": "In our tests on six simple semiconductors and halides, the electrons' coupling lay within 20% of the value that follows from measurements in five (listed by Devreese, arXiv:cond-mat/0004497) and was half of it in CuCl (whose measured phonon we took from memory), and holes, edges of d or f bands and compounds of Pb, Bi or Po weren't tested."}, "notes": ["Masses are in electron masses, at the polar phonons' energy from each band edge, and α is the Fröhlich coupling. The model leaves out short-range forces, which can trap a carrier whatever its α.", "The remaining notes are on the crystal's structure and ground state.", "r²SCAN binds monovalent Cu in oxides too weakly against divalent Cu and the metal, by about 0.1 eV for each Cu atom in our test against measurement. So it makes Cu₂O unstable against CuO and Cu, though the real one is stable.", "r²SCAN puts Cu's and Ag's filled d levels too high, so such a compound's gap is typically 0.6 to 1.1 eV too narrow, and can close."], "structure": {"cell": {"a": 3.898, "c": 8.435}, "sites": [["La", "1a", 0, 0, 0], ["Y", "1b", 0.5, 0.5, 0.285], ["Cu", "2c", 0.5, 0, 0.6387], ["O", "2c", 0.5, 0, 0.1568], ["S", "1a", 0, 0, 0.4778], ["S", "1b", 0.5, 0.5, 0.8089]], "relaxed_in": "r²SCAN", "starting_structure": "a calculated one from the Open Quantum Materials Database"}, "values": {"electron_frohlich_coupling": 1.29, "electron_polaron_binding_meV": 53, "electron_polaron_mass_m_e": 0.53, "hole_frohlich_coupling": 2.2, "hole_polaron_binding_meV": 92, "hole_polaron_mass_m_e": 1.8, "mean_longitudinal_polar_phonon_meV": 40}, "ground_state": {"method": "r²SCAN", "program": "dft", "energy_above_hull_meV_per_atom": 29, "magnetic_order": "none"}, "notes_on_the_results": {"notes": ["ε∞ is 6.60 and ε₀ is 21.1, and 1/ε∞ − 1/ε₀, as a mean over directions, is 0.104. The longitudinal polar modes that screen most lie between 24 and 69 meV.", "Electrons, at Γ: the conductivity mass is 0.41, and α uses ⟨√m⟩² = 0.42. Summed over the polar modes, α is 1.29, and with a mean phonon of 40 meV the length √(ħ/2mω) is 14.9 Å. The polaron is bound by 52.8 meV, and its mass is 0.53.", "Holes, at Γ: the conductivity mass is 1.1, and α uses ⟨√m⟩² = 1.2, over 2 bands. Summed over the polar modes, α is 2.20, and with a mean phonon of 40 meV the length √(ħ/2mω) is 8.7 Å. The polaron is bound by 91.5 meV, and its mass is 1.8. With the band's anisotropy, the coupling is taken to add to the polaron's mass as α = 2.56 would in a round band. The bands' mixing, which is left out, would make the polaron heavier. By direction and band, the masses run from about 0.41 to 3.1 or more, so one mass stands for them only roughly."]}, "run_times": {"this_property": ["r²SCAN DFPT Γ-point phonons, permittivity and Born charges with their ground state (8 atoms, 128 k-points, further k-points of its own for the field's response): 40 s on 16 vCPUs (Intel Xeon).", "r²SCAN single point with band energies (8 atoms, 64 k-points, bands at 49 k-points): 9 s on 4 vCPUs (AMD EPYC).", "Together these used 11 vCPU-minutes."]}}